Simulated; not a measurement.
{"formula": "Rb2Te5", "space_group": "C2/m", "property": "electronic permittivity and Born charges", "method": {"name": "HSE06 perturbation theory, with the ions held, on the structure from r²SCAN+rVV10", "program": "dft", "known_error": "In our tests of HSE06 on 19 crystals without moments, the electronic permittivity was typically 2% from the measured one, and at worst 35% too low."}, "notes": ["The structure's stability wasn't tested in HSE06.", "The values leave out spin–orbit coupling."], "caution": "Some of these results are doubtful; see the notes after them.", "values": {"electronic_permittivity": null, "refractive_index": null, "principal_refractive_indices": null, "birefringence": null, "reflectance_below_the_gap": null, "electronic_polarisability_Å3_per_formula_unit": null, "electronic_permittivity_tensor": null, "born_charges_e": null}, "structure": {"cell": {"a": 11.611, "b": 9.1, "c": 5.776, "beta": 116.96}, "sites": [["Rb", "4i", 0.3169, 0, 0.6438], ["Te", "2a", 0, 0, 0], ["Te", "8j", 0.093, 0.2415, 0.7596]], "relaxed_in": "r²SCAN+rVV10", "starting_structure": "a calculated one from the Materials Project"}, "ground_state": {"method": "r²SCAN+rVV10", "program": "dft", "energy_above_hull_meV_per_atom": 0, "magnetic_order": "none"}, "notes_on_the_results": {"notes": ["The numbers that follow are only as calculated, and are too unsure to count as results. The response to a field didn't converge with the k-points of our usual mesh, and no finer one was run.", "Electronic permittivity ε∞, with the ions held: 7.79 along b, and from 8.00 to 11.70 in the plane of a and c, with a mean of 9.16. Well below the gap and above the vibrations, the mean gives a refractive index of 3.027, and the birefringence is 0.630.", "Born charges in e, as means over directions: Rb +1.42 (principal values +1.21, +1.49 and +1.55), Te1 +3.50 (principal values −1.02, +4.99 and +6.52), Te2 −1.58 (principal values −3.49, −0.90 and −0.35).", "Where the gap without exact exchange is narrow or closed, as it is here, HSE06's electronic permittivity can be far off.", "The remaining notes are on the crystal's structure and ground state.", "In r²SCAN+rVV10, a gap as narrow as this crystal's is often half the real one, or less."]}, "run_times": {"this_property": ["HSE06 single point (7 atoms, 32 k-points): 30 s on 16 vCPUs (AMD EPYC).", "HSE06 DFPT permittivity and Born charges with their ground state (7 atoms, 32 k-points): 16 min on 16 vCPUs (AMD EPYC).", "Together these used 4.5 vCPU-hours."]}}